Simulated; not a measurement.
{"formula": "Rh5Zn6", "space_group": "Immm", "property": "plasma frequency and Fermi velocity", "method": {"name": "r²SCAN", "program": "The DFT code and BoltzTraP2 26.3.1", "known_error": "In our tests on 28 metals, its plasma frequencies missed the measured ones by 13% in the median and were mostly too high, most of all in the magnets Fe and FeSn, at 1.7 and 2.6 times the measured."}, "notes": ["BoltzTraP2 interpolated the bands from 578 irreducible k-points. The sums over the Fermi surface are at 300 K, without spin–orbit coupling. The plasma frequency is Drude's, unscreened. All electrons are taken to have one mean free path λ, which isn't calculated. Correlations that make electrons heavier are left out."], "values": {"plasma_frequency_eV": 4.91, "rms_fermi_velocity_1e5_m_per_s": 5.07, "resistivity_times_mean_free_path_1e-16_ohm_m2": 11.5, "lowest_plasma_frequency_eV": 4.31, "highest_plasma_frequency_eV": 5.43, "resistivity_times_mean_free_path_along_best_axis_1e-16_ohm_m2": 9.99, "resistivity_times_mean_free_path_along_worst_axis_1e-16_ohm_m2": 14.2}, "structure": {"cell": {"a": 4.193, "b": 5.917, "c": 12.497}, "sites": [["Rh", "2a", 0, 0, 0], ["Rh", "4i", 0, 0, 0.3287], ["Rh", "4j", 0.5, 0, 0.1634], ["Zn", "4h", 0, 0.2336, 0.5], ["Zn", "8l", 0, 0.2601, 0.1606]], "relaxed_in": "r²SCAN", "starting_structure": "a calculated one from the Alexandria database"}, "ground_state": {"method": "r²SCAN", "program": "dft", "energy_above_hull_meV_per_atom": 67, "magnetic_order": "none"}, "notes_on_the_results": {"notes": ["The plasma frequency is 5.43 eV along a, 4.93 along b and 4.31 along c, with a root mean square of 4.91. On their own k-mesh, these sums have 0.51 states per eV and atom at the Fermi level.", "The resistivity times λ is 9.99 × 10⁻¹⁶ Ω m² along a, 11.1 along b and 14.2 along c, with a harmonic mean of 11.5."]}, "run_times": {"this_property": ["r²SCAN single point with band energies, 5 runs (11 atoms, 320 k-points): from 7 s (bands at 93 k-points) to 50 s (bands at 578 k-points) on 16 vCPUs, summing to 98 s.", "BoltzTraP2, band interpolation and Boltzmann transport, 3 runs (11 atoms, 8 bands): from 16 s (93 irreducible k-points) to 17 s (578 irreducible k-points) on 4 vCPUs (AMD EPYC), summing to 49 s.", "Together these used 29 vCPU-minutes."]}}